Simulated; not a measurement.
{"formula": "Cd2ZnO3", "space_group": "Imm2", "property": "point defect", "of": {"defect": "interstitial O"}, "method": {"name": "r²SCAN supercell at one k-point, searched from several starting structures in PBEsol, corrected for its size, and set against HSE06's band edges", "program": "VASP 6.6.1, with our DFT code for the band edges and the permittivity, and pydefect 0.10.1 for the correction"}, "notes": ["Charges from +2 to −2 were calculated, in a supercell of 54 atoms whose images lie 10.3 Å apart. There, at one mean-value k-point, away from Γ, VASP relaxed 17 defect structures with PBEsol, and then, with r²SCAN, the best at each charge that the defect held. A relaxation stops, often at its first step in the second functional, once it is predicted to gain under 4 meV more in the first or 8 meV in the second, and that gain is counted. One that runs out of steps may have up to 50 meV left. The size correction (after Kumagai and Oba) uses a static permittivity of 11.1 to 11.8 by axis, from our DFT code's perturbation theory with r²SCAN. That functional gives this crystal a direct gap of only 0.23 eV, so the permittivity is a rough one, from a coarse k-mesh that avoids the points of high symmetry.", "The remaining notes are on the crystal's structure and ground state.", "The gap of an oxide of Zn, Cd, In or tetravalent Sn in r²SCAN is often half the real one."], "caution": "Some of these results are doubtful; see the notes after them.", "values": {"host_band_gap_eV": 1.26, "stable_charges": [1, 0], "transition_levels": [{"charges": "+1/0", "above_valence_band_eV": 0.62, "below_conduction_band_eV": 0.64}], "formation_energy_with_fermi_level_at_valence_band_top_eV": {"+1": 1.77, "0": 2.39, "-1": 4.58}, "formation_energy_with_fermi_level_in_mid_gap_eV": 2.39, "growth_for_these_energies": {"favours_the_defect": "most", "chemical_potentials_from_elements_at_0_K_eV": {"O": -1.1}, "in_equilibrium_with": ["the phases into which the crystal would decompose, in its place", "O₂ gas at 1000 K and 1 bar"]}, "opposite_growth": {"chemical_potentials_from_elements_at_0_K_eV": {"O": -2.51}, "in_equilibrium_with": ["the phases into which the crystal would decompose, in its place", "elemental Cd", "solid CdO from the Materials Project"], "adds_to_formation_energy_eV": 1.41}, "unpaired_electrons": {"+1": 1, "0": 0}, "capture_of_a_carrier": {"charge_before": 1, "captures": "electron", "zero_phonon_line_eV": 0.64, "relaxation_energy_eV": 0.83, "mean_phonon_energy_meV": 76, "huang_rhys_factor": null, "classical_barrier_to_nonradiative_capture_eV": 0.01, "emission_peak_if_radiative_eV": null, "emission_width_at_300_K_eV": null}}, "structure": {"cell": {"a": 3.42, "b": 10.414, "c": 4.924}, "sites": [["Cd", "4d", 0, 0.3369, 0], ["Zn", "2a", 0, 0, 0.0044], ["O", "2b", 0, 0.5, 0.7157], ["O", "4d", 0, 0.1548, 0.7773]], "relaxed_in": "r²SCAN", "starting_structure": "a calculated one from the Alexandria database"}, "ground_state": {"method": "r²SCAN", "program": "our DFT code", "energy_above_hull_meV_per_atom": 77, "magnetic_order": "none"}, "notes_on_the_results": {"notes": ["Aligned by the mean electrostatic potential, HSE06's valence-band top lies 0.74 eV below r²SCAN's, and its conduction-band bottom 0.31 eV above r²SCAN's, whose gap is 0.22 eV with the supercell's settings. Unless it is said below, a deep level stays put while those edges move, so its depth changes by that edge's shift.", "At a charge of 0, it has 1 O at 1.55 Å, and one O atom has moved 0.9 Å away from it. At a charge of +1, with one unpaired electron and 71% of the atoms' spin on two O, it has 1 O at 1.37 Å.", "These energies put the crystal 77 meV per atom above its competing phases of other formulas, so it is taken as level with them, which narrows the chemical potentials' range or fixes them. From its element at 0 K, whatever else that would form, it costs 1.10 eV less.", "At a charge of +1 the defect can capture an electron from the conduction-band bottom, which frees 0.64 eV. The atoms then move, by 5.2 amu^½ Å in mass-weighted distance, and give 0.83 eV to phonons, which is more than that, so it gives off no light. Of that relaxation, 0.17 eV is the correction for the cell's size, mostly for the ions' polarisation beyond it. The motion and its forces are only those within the cell. By the forces that set off that motion, the phonons' mean energy is 76 meV, and so the Huang–Rhys factor is 11. The two states' parabolas cross 0.01 eV up, which is the classical barrier to capture without light. Any error in HSE06's gap passes into these energies. Stiff modes rule the phonons' mean energy, and far softer ones the atoms' motion, so that Huang–Rhys factor can't be trusted. In our tests in GaN, this method's emission peaks were 0.15 to 0.9 eV too low.", "With the Fermi level at the valence-band top, the formation energy is 6.75 eV at a charge of −2. By these runs that charge is never stable, and in a larger cell the defect may not keep it.", "O₂ is taken as no richer than at 1000 K and 1 bar, and all else is at 0 K. No growth is in equilibrium with so unstable a crystal. Its own atoms' chemical potentials are on average 0.08 eV higher than those that are used, and one element's may be many times that, which would shift the formation energies, but not the levels.", "The level (+1/0) lies inside r²SCAN's own valence band, and would leave the gap if it moved with that edge to HSE06's. Each charge's spin was chosen at a k-point that splits degenerate levels, and in PBEsol unless another came close there, so a higher one may be the true one. Only its likeliest places were calculated, so a lower one may have been missed. Only the nearest neighbours are listed, so longer bonds may be left out."], "on_the_method": {"known_error": "This sort of defect wasn't checked systematically, but donors' levels deeper than 0.1 eV were 0.4 eV from measured ones on average, and anion vacancies' 0.6 eV; formation energies were 0.5 eV off for Schottky and Frenkel pairs, nearly all in halides, and a like calculation of neutral oxygen vacancies was 0.8 eV off."}}, "run_times": {"this_property": ["Our DFT code, r²SCAN single point (6 atoms, 120 k-points): 5 s on 4 vCPUs (Intel Xeon 6975P-C).", "Our DFT code, HSE06 single point (6 atoms, 243 k-points): 35 s on 16 vCPUs (AMD EPYC).", "Our DFT code, r²SCAN single point with band energies (6 atoms, 243 k-points, bands at 4 k-points): 11 s on 4 vCPUs (Intel Xeon 6975P-C).", "Our DFT code, r²SCAN DFPT permittivity and Born charges with their ground state (6 atoms, 135 k-points): 6.2 min on 4 vCPUs (AMD EPYC 7R32).", "Our DFT code, r²SCAN DFPT Γ-point phonons with their ground state (6 atoms, 135 k-points): 12 min on 4 vCPUs (Intel Xeon 6975P-C).", "pydefect, finite-size charge corrections, 17 runs: 2 to 3 s each on 4 vCPUs, summing to 41 s.", "Its runs, timed or not, include those on the perfect crystal, and any on an element, but not those behind its hull of competing phases."]}}